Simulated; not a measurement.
{"formula": "BaSiF6", "space_group": "R-3m", "property": "surface energy and band edges", "of": {"face": "(0 1 -1 2)", "termination": "half a plane of F, with 2 F at 1.00 Å and BaSi at 1.54 Å beneath it as cut"}, "method": {"name": "r²SCAN on a slab, with HSE06 for the band edges that are marked so", "program": "dft", "known_error": "In our tests on ten faces, ionisation energies were on average 0.4 eV off in HSE06 and 0.8 in r²SCAN, and up to 1.1 and 1.7 too low (MgO), and seven faces' affinities 0.3 and 0.4 eV off on average, and up to 0.9 and 1.2; the surface energy is untested."}, "notes": ["The band edges are the crystal's own, and leave out the face's states in the gap.", "The cut leaves half of one plane on each side, and a face that ends in a whole plane can have very different values.", "The cut breaks 23.3 Ba–F (2.79 to 2.84 Å) bonds per nm², for the two new faces together.", "The slab is bare and stoichiometric. A learned potential (PET-OMat) chose its cut and starting positions, from which r²SCAN relaxed it, with its middle held. A reconstruction may have been missed.", "The remaining notes are on the crystal's structure and ground state.", "The gap of a halide in r²SCAN is typically 25 to 35% too narrow, by our tests."], "caution": "Some of these results are doubtful; see the notes after them.", "values": {"surface_energy_J_per_m2": 0.58, "ionisation_energy_eV": 9.14, "electron_affinity_eV": 0.35, "ionisation_energy_hse06_eV": 10.29, "electron_affinity_hse06_eV": 0.13, "gap_at_face_eV": 7.22, "filled_surface_states_above_valence_top_eV": 0.55, "empty_surface_states_below_conduction_bottom_eV": 1.02, "tensile_surface_stress_averaged_over_directions_N_per_m": 0.9, "outer_atoms_move_out_from_slab_middle_A": {"F": -0.04}}, "structure": {"cell": {"a": 7.199, "c": 6.981}, "sites": [["Ba", "3a", 0, 0, 0], ["Si", "3b", 0, 0, 0.5], ["F", "18h", 0.1099, 0.8901, 0.643]], "relaxed_in": "r²SCAN", "starting_structure": "a measured one from the Crystallography Open Database", "slab": {"atoms": 48, "thickness_A": 18.3, "surface_cell": {"a": 4.76, "b": 7.2, "gamma": 90.0}}}, "ground_state": {"method": "r²SCAN", "program": "dft", "energy_above_hull_meV_per_atom": 0, "magnetic_order": "none"}, "notes_on_the_results": {"notes": ["The lowest of the face's empty states lies only 1.37 eV under the vacuum level, and so may reach well outside the face.", "The gap is wider than any in our tests, so the band edges may be off by more than in those."]}, "run_times": {"this_property": ["The learned potential PET-OMat, first guess at the structure, which DFT may not use (8 atoms): 9 s on 4 vCPUs (AMD EPYC).", "The learned potential PET-OMat, screening and relaxations of candidate slabs, 3 runs (at most 128 atoms): from 55 s (1 face) to 7.8 min (12 faces) on 16 vCPUs, summing to 9.8 min.", "r²SCAN relaxation in a fixed cell, 6 runs (cell with vacuum): from 11 s (24 atoms, 12 k-points, 5 steps) to 26 s (64 atoms, 9 k-points, 5 steps) on 16 vCPUs (AMD EPYC), summing to 1.9 min.", "r²SCAN single point, 8 runs: from 9 s (8 atoms, 140 k-points) to 39 s (40 atoms, 4 k-points, cell with vacuum) on 4 vCPUs (AMD EPYC), summing to 2.9 min.", "r²SCAN single point, 4 runs (cell with vacuum): from 18 s (40 atoms, 20 k-points) to 20 s (48 atoms, 15 k-points) on 16 vCPUs (AMD EPYC), summing to 76 s.", "r²SCAN single point with band energies, 3 runs (cell with vacuum): from 30 s (48 atoms, 15 k-points, bands at 22 k-points) to 37 s (64 atoms, 9 k-points, bands at 16 k-points) on 16 vCPUs (AMD EPYC), summing to 1.7 min.", "r²SCAN single point with band energies, 2 runs (8 atoms, bands at 1 k-point): 5 s (80 k-points) and 7 s (54 k-points) on 4 vCPUs (AMD EPYC).", "HSE06 single point (8 atoms, 54 k-points): 5 s on 16 vCPUs (AMD EPYC).", "HSE06 single point, 3 runs (cell with vacuum): from 79 s (24 atoms, 6 k-points) to 7.9 min (40 atoms, 4 k-points) on 16 vCPUs (AMD EPYC), summing to 13 min.", "Together these used 7.7 vCPU-hours.", "These runs were for 3 cuts of its faces together."]}}